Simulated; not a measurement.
{"material": "amorphous Si₆₇N₂₃H₁₀ at 2.348 g/cm³", "nominal_atomic_percent": {"H": 10.0, "N": 23.0, "Si": 67.0}, "how_its_cells_were_made": "Learned potentials (NEPs) cooled 6 melts of about 109 atoms (starting temperature 3100 to 3500 K) at 6.8 to 29 K/ps, at the stated density. Of several coolings of each, the amorphous one of lowest energy was annealed by the learned potential PET-MAD. The amorphous ones were 6 from NEP89. VASP, in r²SCAN+rVV10 without spin, then relaxed each glass's atoms at 0 K. Springs hindered gas molecules from forming while it was hot. The density is an input. So fast a quench leaves far more dangling bonds than a real film has, and the composition may really crystallise or unmix.", "cells": 6, "density": {"method": "It's an input.", "g_per_cm3": 2.35}, "pressure": {"method": "The static pressure at that density, in r²SCAN+rVV10 by our DFT code.", "known_error": "It was within 1.5 GPa of VASP's in 19 films. It depends on the quench, and isn't a prediction of a deposited film's stress.", "gpa": -1.3}, "thermal_conductivity": {"method": "Calculated by the harmonic theory of Allen and Feldman, in r²SCAN+rVV10 without spin, by our plane-wave PAW DFT code. That relaxed each cell's atoms again at its volume, to 0.003 eV/Å, and found its force constants by perturbation theory, at 500 eV and the k-point (¼, ¼, ¼). They were interpolated to 4×4×4 wavevectors, with the long-ranged forces of the Born charges. Those forces are left out in cells 2, 4 and 5, and the levels there are smeared by 0.05 eV. A mode's diffusivity sums its couplings to the others by the heat flux, and we gave that sum's delta function a Gaussian's standard deviation of 1.2 to 1.3 meV, which is four spacings of the lower half of the modes. The modes have Bose–Einstein statistics, and the structure is frozen at every temperature. Anharmonicity, the long free paths of sound waves, any electrons' heat and a film's interfaces are left out.", "known_error": "It failed its check, and can read far too low. For 17 films of silicon nitride, silicon and carbon at room temperature, it gave a median 0.7 of the measured value, and 0.4 to 1.0 for eight in ten. It told them apart no better than one constant does. Hydrogenated silicon came out at a third of the measured value, and a bulk diamond-like carbon at under a tenth. Three carbon films read 0.8 to 1.5 at room temperature, and 0.4 to 0.9 at 100 K.", "numerical_tests": "In tests on ten networks' cells, more k-points moved the value at 300 K by 1% or less, and the Born charges' forces by up to 3%. Twice the atoms raised silicon's by 11%. VASP's force constants, with our own sum, agreed within about 1% in one cell.", "cautions": ["Some of these results are doubtful; see the notes after them."], "at_300_k_w_per_m_k": 0.731, "its_standard_error_over_the_cells": 0.01, "by_cell_at_300_k_w_per_m_k": {"1": 0.746, "2": 0.681, "3": 0.773, "4": 0.728, "5": 0.698, "6": 0.757}, "thermal_diffusivity_at_300_k_mm2_per_s": 0.415, "by_temperature_w_per_m_k": {"100 K": 0.394, "150 K": 0.542, "200 K": 0.634, "250 K": 0.692, "300 K": 0.731, "400 K": 0.776, "500 K": 0.801, "600 K": 0.815}, "notes_on_the_results": {"cautions": ["In cells 1, 3, 4, 5 and 6, halving or doubling the Gaussian changes the value at 100 K by 13 to 18%.", "Cell 2: Its response to a field was very uneven, or off by over 10% by the program's estimate, so it was run again without the field."]}}, "minimum_thermal_conductivity": {"method": "Cahill and Pohl's formula, for comparison, with the speeds of sound from Voigt's averages of VASP's r²SCAN+rVV10 elastic constants. For those a learned potential proposed how the ions follow a strain.", "known_error": "For 17 films, the value at 300 K was a median 0.75 of the measured one, and 0.55 to 1.5 for eight in ten. It told them apart no better than one constant does.", "longitudinal_and_transverse_speeds_km_per_s": [7.83, 4.62], "at_300_k_w_per_m_k": 1.2, "at_high_temperature_w_per_m_k": 1.5}, "thermodynamics": {"method": "Our harmonic sums over the same r²SCAN+rVV10 modes of our DFT code, at constant volume.", "known_error": "They weren't checked against measurements. They leave out anharmonicity, expansion, the glass transition and the configurational entropy.", "heat_capacity_j_per_g_k": {"100 K": 0.256, "150 K": 0.425, "200 K": 0.562, "250 K": 0.668, "300 K": 0.75, "400 K": 0.863, "500 K": 0.932, "600 K": 0.977}, "vibrational_entropy_at_300_k_j_per_k_and_mole_of_atoms": 15.1, "zero_point_energy_mev_per_atom": 93.6}, "vibrations": {"method": "Our sums over the same harmonic r²SCAN+rVV10 modes and Allen–Feldman diffusivities of our DFT code, with the cells pooled. A participation ratio is 1 where all atoms share a mode's energy equally.", "known_error": "They weren't checked against measurements. In four cells of various glasses, VASP's wavenumbers agreed within about 5 cm⁻¹ (root mean square). So small a cell describes the lowest band poorly, and overstates a localised mode's participation ratio.", "columns": ["per cent of the modes", "their mean diffusivity in mm²/s", "per cent of the conductivity at 300 K", "their mean participation ratio at Γ", "per cent of the infrared intensity at Γ, by the Born charges of cells 1, 3 and 6"], "by_wavenumber_per_cm": {"0 to 100": [2.9, 1.67, 17.2, 0.31, 0.0], "100 to 200": [16.4, 0.588, 33.4, 0.4, 0.8], "200 to 300": [13.4, 0.518, 22.4, 0.44, 1.4], "300 to 400": [15.2, 0.368, 16.1, 0.42, 2.8], "400 to 500": [16.1, 0.178, 7.3, 0.32, 5.2], "500 to 600": [9.2, 0.103, 2.0, 0.19, 3.6], "600 to 700": [4.6, 0.044, 0.4, 0.1, 6.5], "700 to 800": [5.5, 0.06, 0.4, 0.1, 25.1], "800 to 900": [6.7, 0.079, 0.6, 0.12, 33.5], "900 to 1000": [5.1, 0.058, 0.2, 0.09, 13.1], "1000 to 1100": [1.3, 0.029, 0.0, 0.04, 2.6], "1100 to 1200": [0.2, 0.001, 0.0, 0.02, 0.0], "1200 to 1300": [0.1, 0.001, 0.0, 0.01, 0.3], "1800 to 1900": [0.1, 0.003, 0.0, 0.01, 0.6], "1900 to 2000": [0.1, 0.0, 0.0, 0.01, 0.0], "2000 to 2100": [0.5, 0.002, 0.0, 0.01, 1.0], "2100 to 2200": [1.7, 0.001, 0.0, 0.01, 1.8], "2200 to 2300": [1.0, 0.001, 0.0, 0.01, 1.6], "3300 to 3400": [0.1, 0.0, 0.0, 0.01, 0.0], "3400 to 3500": [0.1, 0.0, 0.0, 0.01, 0.1]}}, "dielectric_response": {"method": "Perturbation theory in r²SCAN+rVV10 by our DFT code, on a shifted 2×2×2 mesh, with the ions' part from the harmonic modes at Γ. One soft mode can dominate that part in a cell, so these are medians over cells 1, 3 and 6.", "known_error": "These weren't checked against measurements, and defect levels in a quenched cell's gap can inflate them. In 16 cells the electronic constant was a median 7% above that of a method in VASP, and the static one 11%.", "electronic_dielectric_constant": 11.5, "static_dielectric_constant": 14.4, "mean_born_charges_e": {"H": -0.57, "N": -3.23, "Si": 1.19}}, "run_times": ["r²SCAN+rVV10 relaxation, perturbation theory with a field and Allen–Feldman sums in our DFT code, 4 runs (109 atoms): 896 to 926 s each on 16 vCPUs (AMD EPYC).", "r²SCAN+rVV10 relaxation, perturbation theory and Allen–Feldman sums in our DFT code, 3 runs (109 atoms): 673 to 797 s each on 16 vCPUs (AMD EPYC)."]}